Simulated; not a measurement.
{"formula": "Ba2AmSbO6", "space_group": "R-3", "property": "relaxed structure and formation energy", "method": {"name": "r²SCAN", "program": "dft", "known_error": "On compounds of Pa to Cm in our tests, with or without rVV10, it missed over 50 measured formation enthalpies by 0.07 to 0.08 eV per atom and 147 volumes by 2.2% on average."}, "notes": ["DFT took every step of the relaxation. No distortion of lower symmetry was looked for, except any that an order of spins or orbitals brings, so the crystal may be unstable against one.", "The values with spin–orbit coupling rest on a further run, with no atom moved and the spins started along c. All the others leave it out. With Pa to Cm we haven't tested the coupling's effect on the formation energy against measurement, and it can differ much between functionals and between programs.", "The hull is built from a list of measured and predicted phases of these elements, in the same method. Most of those were relaxed by a learned potential and then loosely by DFT, which in a few left the potential's cell as it was.", "In our tests the cohesive energies of Th to Cm missed by up to 1 eV per atom.", "The density takes Am's mass number as 243.", "Nearly all the compounds of Am from which the hull is built are copies of like elements' compounds, so a missing competing phase is likelier than usual.", "A partly filled 5f shell has several states in r²SCAN, and a calculation can end in one that is up to 0.1 eV per atom above the lowest, with another gap and another ranking of the magnetic orders. In our tests against measurement, r²SCAN bound trivalent americium too weakly, by about 0.8 eV for each Am atom, and tetravalent by 0.4. So it can make americium divalent where it really isn't.", "The moments on americium are the spins alone, without the orbital moment. In trivalent americium, the usual kind, the orbital moment cancels the spin, so americium may really have no moment.", "Americium has no stable isotope, so this crystal is radioactive.", "Its two gaps alone don't show whether spin–orbit coupling has inverted the bands.", "With spin–orbit coupling a gap in r²SCAN is usually too narrow, unless the bands are inverted, so it needn't be nearer the real one than the gap without.", "r²SCAN can choose the wrong magnetic order, or give one to a crystal that really has none."], "structure": {"cell": {"a": 6.087, "c": 14.668}, "sites": [["Ba", "6c", 0, 0, 0.2513], ["Am", "3a", 0, 0, 0], ["Sb", "3b", 0, 0, 0.5], ["O", "18f", 0.0266, 0.4715, 0.245]], "relaxed_in": "r²SCAN", "before_relaxation": {"source": "a guess, made by putting other elements into another crystal's structure, with its cell estimated from like compounds, by learned potentials and a fit to DFT's volumes", "space_group": "R-3", "cell": {"a": 6.048, "c": 14.734}, "sites": [["Ba", "6c", 0, 0, 0.2504], ["Am", "3a", 0, 0, 0], ["Sb", "3b", 0, 0, 0.5], ["O", "18f", 0.0224, 0.4797, 0.2449]]}}, "values": {"formation_energy_eV_per_atom": -2.738, "energy_above_hull_meV_per_atom": 0, "cohesive_energy_eV_per_atom": 5.33, "band_gap_eV": 0.28, "gap_is_direct": false, "least_direct_gap_eV": 0.34, "density_g_per_cm3": 7.78, "volume_Å3_per_atom": 15.69, "magnetic_order": "ferromagnetic", "kind_of_order_is_decided_in_this_method": true, "net_moment_μB_per_formula_unit": 6.0, "formation_energy_with_spin_orbit_eV_per_atom": -2.752, "band_gap_with_spin_orbit_eV": 0.15, "dimensions_of_bonding": 3, "is_polar": false, "nearest_neighbours_Å": {"Sb–O": 2.0, "Am–O": 2.31, "Ba–O": 2.79}, "neighbours": {"Ba": "12 O at 2.79 to 3.30 Å [BaO₁₂ cuboctahedron]", "Am": "6 O at 2.31 Å [AmO₆ octahedron]", "Sb": "6 O at 2.00 Å [SbO₆ octahedron]", "O": "1 Sb at 2.00 Å, 1 Am at 2.31 Å and 4 Ba at 2.79 to 3.30 Å"}, "shortest_distances_of_other_pairs_Å": {"Ba–Sb": 3.65, "Ba–Am": 3.69}, "lowest_mixture_of_other_formulas": [{"formula": "Ba8Am3Sb4O24", "space_group": "I4/mmm", "share_of_atoms": 0.516, "formation_energy_eV_per_atom": -2.653, "structure_is_by_analogy": true}, {"formula": "BaAmO3", "space_group": "R-3c", "share_of_atoms": 0.235, "formation_energy_eV_per_atom": -3.08, "structure_is_by_analogy": true}, {"formula": "Ba2Sb2O5", "space_group": "Pnma", "share_of_atoms": 0.212, "formation_energy_eV_per_atom": -2.276, "structure_is_from": "the Materials Project"}, {"formula": "Am9O16", "space_group": "P-1", "share_of_atoms": 0.037, "formation_energy_eV_per_atom": -3.191, "structure_is_by_analogy": true}], "energy_above_that_mixture_meV_per_atom": -44}, "notes_on_the_results": {"notes": ["Through its 12 O, Ba shares faces with 6 Ba, 4 Am and 4 Sb, and corners with 12 Ba. Through its 6 O, Am shares faces with 8 Ba, and corners with 6 Sb. Through its 6 O, Sb shares faces with 8 Ba, and corners with 6 Am.", "The formation energy is relative to bcc Ba, distorted double hcp Am (antiferromagnetic in r²SCAN, unlike the real metal), rhombohedral Sb and O₂ molecules.", "Another structure of this formula, one built by analogy with a form of Ba₂SmSbO₆, in space group Pn-3, lies 5 meV per atom above the crystal, which counts as a tie, and has nearly the same volume.", "The relaxed crystal is itself among the listed phases, one built by analogy with a form of Ba₂NdSbO₆.", "The band gap is indirect, from the zone-boundary point k = (0.5, 0, 0.5) to the zone-boundary point k = (0, 0, 1.5). Both edges of the gap belong to the majority spin. The least direct gap within one spin lies at the zone-boundary point k = (0, 0, 1.5). r²SCAN puts the filled 5f levels of americium too high and the empty ones too low, so the real gap may be much wider than r²SCAN's, as it was by 1.5 to 2 eV in our tests of three dioxides. Here k is in the reciprocal axes of the conventional cell."]}, "run_times": {"relaxation_and_ground_state": ["r²SCAN single point, 5 runs (10 atoms, spin-polarised): from 27 s (5×5×5 k-mesh, light settings) to 70 s (6×6×6 k-mesh) on 4 vCPUs (Intel Xeon), summing to 3.2 min.", "r²SCAN single point, 7 runs (spin-polarised): from 17 s (20 atoms, 64 k-points, light settings) to 5.4 min (20 atoms, 256 k-points) on 16 vCPUs, summing to 15 min.", "r²SCAN relaxation (10 atoms, 5×5×5 k-mesh, spin-polarised, 7 steps): 41 s on 16 vCPUs (Intel Xeon).", "r²SCAN single point with band energies, 3 runs (10 atoms, 8×8×8 k-mesh, spin-polarised): from 18 s (bands at 145 k-points) to 38 s (bands at 15 k-points) on 16 vCPUs, summing to 89 s.", "r²SCAN single point with band energies (10 atoms, 4×4×4 k-mesh, bands at 15 k-points, spin-polarised): 28 s on 4 vCPUs (Intel Xeon).", "r²SCAN+SOC single point with band energies, 2 runs (10 atoms, 4×4×4 k-mesh): 50 s (bands at 15 k-points) and 74 s (with a search for the band edges over many further k-points) on 16 vCPUs (Intel Xeon).", "Together these used 5.3 vCPU-hours."]}}